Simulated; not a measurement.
{"material": "amorphous Zr₀.₉Nb₀.₁O₁.₄₉N₀.₃₇ on SiGe", "family": "amorphous insulators on silicon, germanium and other cubic channels", "design": {"channel": "SiGe", "host": "Zr", "guest": "Nb", "share": 0.1, "nitrogen": 0.2}, "what": "one periodic stack of amorphous Zr₀.₉Nb₀.₁O₁.₄₉N₀.₃₇ and SiGe(001), with two interfaces", "formula": "Nb4Zr37Ge44N18O73Si44", "method": "A stack is periodic, with two abrupt interfaces on SiGe(001), and has no native oxide, interlayer, hydrogen or fixed charge. The insulator has just enough extra anions to take the electrons of the faces' cut bonds. The channel is an unstrained, ordered cell of eight atoms, and not a random alloy. The insulator was melted and quenched between the faces by the learned potential PET-MAD, with every mass set to 25 u, under restraints that keep the channel whole, its back bonds free of anions, the anions apart and the film unpolarised. Then r²SCAN relaxed it for up to about eight steps at one k-point, with the channel's inner planes held, and lined up the two sides by the potentials at their atoms. The insulator's edges are medians over 6 cells of the glass alone, which PET-MAD quenched and r²SCAN relaxed. They are from PBE0 with 1/ε∞ of exact exchange, in one snapshot of PET-MAD's zero-point and 300 K vibrations. The channel's edges are HSE06's at r²SCAN's lattice, with the valence edge raised as spin–orbit coupling raises r²SCAN's. The code is our DFT code, but for the channel's lattice and spin–orbit shift and the glass's ε∞, which are VASP's.", "check_against_measurements": {"summary": "This method failed its check, against internal photoemission from one group on 12 channels and photoemission from seven groups on silicon. Between channels, a change in the insulator's conduction edge over the channel's valence edge was 0.68 eV off (root mean square), where 0.5 was allowed and predicting no change gives 0.70. A change of insulator was 0.69 eV off for electrons, against 0.64, and 0.87 for holes, against 0.92. Without silica, both were about twice as far off as predicting no change. Against internal photoemission, the conduction edges of insulators other than silica lay 0.5 eV too low on silicon, on average, and 0.5 eV too high on germanium. Barriers for holes were 0.7 eV too high on average, and Al₂O₃'s and HfO₂'s on silicon 0.9 to 2.3 eV too high. Nine of the alloy channels weren't compared, SiGe among them. The channel's gap, which the barrier for electrons subtracts, is unchecked, as are the density, the permittivity and the bonds.", "properties": {}}, "caveats": ["The potential feels no long-range field, and it sets where the ions near the interface end up, and so the interface's dipole. Melting eight pairs again in r²SCAN moved their mean barriers by up to 0.7 eV, and the standard errors leave that out.", "A stack has a gap if r²SCAN gives it over 0.3 eV at its one k-point. The others are averaged in, and the mean is unsound if they are the majority.", "By our own rule, a cell is partly crystallised if its cations' strongest Bragg peak is over half a perfect crystal's. Glassy ones have 0.15 to 0.4 of it, and some lie between.", "The hybrid's gaps of these glasses can miss those of real films by about 2 eV either way. Silica's is 9.9 eV against a measured 8.9 (Afanas'ev and Stesmans, 2000)."], "this_stack": {"electron_barrier_ev": 0.568, "hole_barrier_ev": 2.501, "r2scan_gap_at_one_k_point_ev": 0.7}, "mean_of_all_stacks": {"electron_barrier_ev": 0.76, "hole_barrier_ev": 2.308, "percent_with_a_gap": 100.0}, "partly_crystallised": false, "strongest_bragg_peak_of_the_cations": 0.23, "mean_atom_of_the_channel_faces": {"bonds_to_insulator_anions": 2.062, "bonds_to_insulator_cations": 0.0, "bonds_along_the_face": 0.0, "share_with_under_four_bonds": 0.062}, "largest_force_left_ev_angstrom": 0.928, "quench_ps": 13.8, "structure_from_learned_potential": {"lattice_angstrom": [[11.106, 0.0, 0.0], [0.0, 11.106, 0.0], [0.0, 0.0, 30.085]], "sites_fractional": [["Si", 0.0067, 0.0056, 0.4541], ["Ge", 0.2167, 0.2103, 0.4564], ["Si", 0.0261, 0.5265, 0.4646], ["Ge", 0.2241, 0.7449, 0.4615], ["Si", 0.5205, 0.0301, 0.4593], ["Ge", 0.745, 0.2251, 0.4615], ["Si", 0.5132, 0.5033, 0.4715], ["Ge", 0.7929, 0.8196, 0.4614], ["Si", 0.1234, 0.383, 0.4172], ["Ge", 0.3821, 0.1299, 0.4113], ["Si", 0.1174, 0.874, 0.4099], ["Ge", 0.3902, 0.6294, 0.4221], ["Si", 0.627, 0.381, 0.4208], ["Ge", 0.8845, 0.1297, 0.4102], ["Si", 0.6259, 0.8879, 0.4152], ["Ge", 0.8839, 0.6388, 0.4205], ["Si", 0.008, 0.2589, 0.3684], ["Ge", 0.2508, 0.0004, 0.368], ["Si", 0.0005, 0.7468, 0.3672], ["Ge", 0.2563, 0.5058, 0.3723], ["Si", 0.5089, 0.2593, 0.3697], ["Ge", 0.7501, 0.0053, 0.3673], ["Si", 0.5063, 0.7532, 0.3715], ["Ge", 0.7516, 0.5059, 0.3735], ["Si", 0.1223, 0.125, 0.323], ["Ge", 0.3778, 0.375, 0.323], ["Si", 0.1223, 0.625, 0.323], ["Ge", 0.3778, 0.875, 0.323], ["Si", 0.6223, 0.125, 0.323], ["Ge", 0.8778, 0.375, 0.323], ["Si", 0.6223, 0.625, 0.323], ["Ge", 0.8778, 0.875, 0.323], ["Si", 0.0027, 0.0, 0.2769], ["Ge", 0.2472, 0.25, 0.2769], ["Si", 0.0027, 0.5, 0.2769], ["Ge", 0.2472, 0.75, 0.2769], ["Si", 0.5027, 0.0, 0.2769], ["Ge", 0.7472, 0.25, 0.2769], ["Si", 0.5027, 0.5, 0.2769], ["Ge", 0.7472, 0.75, 0.2769], ["Si", 0.1223, 0.375, 0.2307], ["Ge", 0.3778, 0.125, 0.2307], ["Si", 0.1223, 0.875, 0.2307], ["Ge", 0.3778, 0.625, 0.2307], ["Si", 0.6223, 0.375, 0.2307], ["Ge", 0.8778, 0.125, 0.2307], ["Si", 0.6223, 0.875, 0.2307], ["Ge", 0.8778, 0.625, 0.2307], ["Si", 0.0027, 0.25, 0.1846], ["Ge", 0.2472, 0.0, 0.1846], ["Si", 0.0027, 0.75, 0.1846], ["Ge", 0.2472, 0.5, 0.1846], ["Si", 0.5027, 0.25, 0.1846], ["Ge", 0.7472, 0.0, 0.1846], ["Si", 0.5027, 0.75, 0.1846], ["Ge", 0.7472, 0.5, 0.1846], ["Si", 0.1223, 0.125, 0.1384], ["Ge", 0.3778, 0.375, 0.1384], ["Si", 0.1223, 0.625, 0.1384], ["Ge", 0.3778, 0.875, 0.1384], ["Si", 0.6223, 0.125, 0.1384], ["Ge", 0.8778, 0.375, 0.1384], ["Si", 0.6223, 0.625, 0.1384], ["Ge", 0.8778, 0.875, 0.1384], ["Si", 0.001, 0.0039, 0.091], ["Ge", 0.2575, 0.2425, 0.0886], ["Si", 0.0049, 0.5045, 0.0908], ["Ge", 0.2372, 0.7544, 0.091], ["Si", 0.5052, 0.0004, 0.0896], ["Ge", 0.7404, 0.2544, 0.0929], ["Si", 0.5025, 0.5017, 0.0917], ["Ge", 0.7458, 0.7487, 0.0918], ["Si", 0.1193, 0.3659, 0.0478], ["Ge", 0.4141, 0.1437, 0.0328], ["Si", 0.1159, 0.8825, 0.0411], ["Ge", 0.3644, 0.6212, 0.0479], ["Si", 0.6006, 0.3594, 0.0456], ["Ge", 0.8635, 0.1225, 0.0476], ["Si", 0.5982, 0.8487, 0.0473], ["Ge", 0.8838, 0.6361, 0.0426], ["Si", 0.9747, 0.2648, 0.0046], ["Ge", 0.2711, 0.9907, 0.9927], ["Si", 0.9585, 0.8023, 0.9922], ["Ge", 0.2456, 0.4827, 0.998], ["Si", 0.5512, 0.1711, 0.958], ["Ge", 0.7295, 0.978, 0.0077], ["Si", 0.4175, 0.7451, 0.987], ["Ge", 0.7562, 0.4773, 0.0078], ["O", 0.2959, 0.9255, 0.7677], ["Zr", 0.6545, 0.6816, 0.5593], ["Zr", 0.5721, 0.7439, 0.7118], ["O", 0.5958, 0.5812, 0.5056], ["Zr", 0.842, 0.9376, 0.5553], ["Zr", 0.0207, 0.5757, 0.9145], ["O", 0.8269, 0.241, 0.5117], ["N", 0.1207, 0.2868, 0.6559], ["O", 0.472, 0.9113, 0.6847], ["Nb", 0.7947, 0.3484, 0.9146], ["Zr", 0.0109, 0.1862, 0.901], ["O", 0.5453, 0.1373, 0.6528], ["O", 0.9854, 0.9971, 0.9042], ["O", 0.6288, 0.1167, 0.4772], ["N", 0.2881, 0.6666, 0.7949], ["N", 0.6467, 0.0488, 0.9563], ["O", 0.7627, 0.0874, 0.686], ["O", 0.001, 0.152, 0.5847], ["O", 0.7864, 0.0514, 0.7669], ["Zr", 0.7987, 0.9817, 0.9124], ["Zr", 0.1391, 0.1146, 0.6314], ["O", 0.4095, 0.7832, 0.883], ["Zr", 0.2659, 0.0148, 0.523], ["Zr", 0.4851, 0.3062, 0.6642], ["O", 0.6034, 0.2986, 0.9368], ["O", 0.9799, 0.8509, 0.5806], ["N", 0.2707, 0.0499, 0.5875], ["O", 0.5139, 0.9676, 0.8445], ["Zr", 0.4729, 0.3628, 0.8877], ["O", 0.7281, 0.8107, 0.5168], ["Zr", 0.6538, 0.9604, 0.7979], ["O", 0.3712, 0.4452, 0.6841], ["O", 0.0972, 0.1999, 0.7506], ["O", 0.1164, 0.5241, 0.9641], ["Zr", 0.6607, 0.6581, 0.91], ["O", 0.1873, 0.7407, 0.7194], ["Zr", 0.8708, 0.6466, 0.7269], ["O", 0.5704, 0.3265, 0.7265], ["O", 0.2574, 0.7889, 0.6076], ["O", 0.7358, 0.518, 0.9488], ["Zr", 0.9618, 0.3119, 0.5479], ["O", 0.5802, 0.452, 0.6375], ["O", 0.7771, 0.5897, 0.5935], ["O", 0.0283, 0.6122, 0.5903], ["Nb", 0.2123, 0.5192, 0.827], ["O", 0.3075, 0.4211, 0.7678], ["O", 0.6966, 0.8757, 0.6825], ["Zr", 0.1286, 0.7879, 0.7926], ["O", 0.3533, 0.4587, 0.9522], ["O", 0.5272, 0.9401, 0.5976], ["N", 0.9479, 0.7967, 0.6833], ["O", 0.5143, 0.6819, 0.5969], ["O", 0.7325, 0.4252, 0.8624], ["O", 0.2887, 0.7141, 0.9595], ["O", 0.753, 0.8212, 0.5982], ["Zr", 0.7238, 0.2182, 0.7358], ["Zr", 0.4105, 0.5531, 0.6238], ["O", 0.5136, 0.6762, 0.9541], ["O", 0.6524, 0.8437, 0.9143], ["Zr", 0.8879, 0.4169, 0.8194], ["O", 0.9616, 0.4501, 0.5027], ["O", 0.5283, 0.8509, 0.7679], ["O", 0.8887, 0.3644, 0.6048], ["Nb", 0.6437, 0.9986, 0.6364], ["N", 0.7952, 0.555, 0.7869], ["Zr", 0.8729, 0.1814, 0.6404], ["O", 0.9255, 0.5545, 0.6682], ["N", 0.7942, 0.3139, 0.6824], ["O", 0.8536, 0.6524, 0.8868], ["Zr", 0.1864, 0.6737, 0.5663], ["O", 0.3246, 0.5616, 0.5553], ["O", 0.0238, 0.755, 0.9449], ["O", 0.3962, 0.3583, 0.6021], ["O", 0.9864, 0.6832, 0.778], ["Zr", 0.4991, 0.9415, 0.9134], ["O", 0.9884, 0.0433, 0.6677], ["Zr", 0.1952, 0.3158, 0.7177], ["N", 0.9017, 0.932, 0.4856], ["Zr", 0.4424, 0.2848, 0.7743], ["Zr", 0.3924, 0.8281, 0.8182], ["O", 0.4557, 0.1307, 0.9183], ["Zr", 0.3079, 0.374, 0.5463], ["Zr", 0.3059, 0.5838, 0.7263], ["O", 0.1318, 0.3832, 0.5662], ["O", 0.3247, 0.1496, 0.7866], ["Zr", 0.397, 0.0291, 0.7272], ["N", 0.0527, 0.9371, 0.7533], ["O", 0.126, 0.6231, 0.4871], ["O", 0.4166, 0.8945, 0.9759], ["O", 0.4183, 0.4118, 0.4935], ["N", 0.8463, 0.8951, 0.9735], ["N", 0.1612, 0.6351, 0.8754], ["N", 0.1214, 0.0833, 0.4796], ["Zr", 0.8521, 0.9454, 0.7154], ["O", 0.4304, 0.9821, 0.4978], ["O", 0.0045, 0.8211, 0.844], ["Zr", 0.08, 0.467, 0.6386], ["O", 0.4238, 0.6719, 0.6822], ["O", 0.8269, 0.2886, 0.783], ["O", 0.6557, 0.6954, 0.8415], ["O", 0.2201, 0.8974, 0.8416], ["O", 0.5543, 0.1054, 0.7597], ["O", 0.0561, 0.2099, 0.9643], ["Zr", 0.8454, 0.7393, 0.8263], ["Zr", 0.9023, 0.7223, 0.6201], ["N", 0.5299, 0.3542, 0.8252], ["N", 0.764, 0.0696, 0.5988], ["O", 0.3568, 0.2129, 0.7055], ["O", 0.0667, 0.4457, 0.808], ["N", 0.8232, 0.1797, 0.9028], ["O", 0.2279, 0.8206, 0.5157], ["N", 0.3117, 0.4381, 0.8655], ["O", 0.2206, 0.9762, 0.9359], ["O", 0.8641, 0.3541, 0.9826], ["O", 0.5246, 0.5424, 0.8839], ["O", 0.2259, 0.5673, 0.6293], ["O", 0.143, 0.4916, 0.7072], ["Nb", 0.1107, 0.8799, 0.6981], ["O", 0.7775, 0.8079, 0.7605], ["Zr", 0.6169, 0.5344, 0.8108], ["Zr", 0.3474, 0.6082, 0.91], ["Zr", 0.1592, 0.0796, 0.7924], ["O", 0.2865, 0.2134, 0.512], ["O", 0.7756, 0.917, 0.8466], ["O", 0.7111, 0.6257, 0.6917], ["Zr", 0.759, 0.4667, 0.6489], ["Zr", 0.3595, 0.9216, 0.6264], ["O", 0.5268, 0.6064, 0.7596], ["Zr", 0.1171, 0.8676, 0.8992], ["N", 0.9546, 0.3894, 0.8932], ["N", 0.2378, 0.9922, 0.6764], ["O", 0.1053, 0.1578, 0.8464]]}, "structure_after_r2scan": {"lattice_angstrom": [[11.106, 0.0, 0.0], [0.0, 11.106, 0.0], [0.0, 0.0, 30.085]], "sites_fractional": [["Si", 0.0005, 0.0059, 0.4553], ["Ge", 0.2117, 0.2051, 0.4551], ["Si", 0.0248, 0.5114, 0.4653], ["Ge", 0.2173, 0.7389, 0.4585], ["Si", 0.5164, 0.0241, 0.4586], ["Ge", 0.7324, 0.2227, 0.4604], ["Si", 0.5067, 0.5101, 0.4746], ["Ge", 0.7924, 0.8127, 0.4653], ["Si", 0.1241, 0.379, 0.4161], ["Ge", 0.3776, 0.1248, 0.4107], ["Si", 0.1118, 0.8739, 0.4101], ["Ge", 0.387, 0.6291, 0.4224], ["Si", 0.6212, 0.3842, 0.423], ["Ge", 0.8767, 0.1284, 0.4108], ["Si", 0.6281, 0.8824, 0.4171], ["Ge", 0.8808, 0.6331, 0.4236], ["Si", 0.004, 0.255, 0.3683], ["Ge", 0.2477, 0.9962, 0.3671], ["Si", 0.9961, 0.7431, 0.3681], ["Ge", 0.2555, 0.5038, 0.3716], ["Si", 0.5059, 0.259, 0.3704], ["Ge", 0.7471, 0.0008, 0.3672], ["Si", 0.5058, 0.7526, 0.3715], ["Ge", 0.749, 0.5034, 0.3737], ["Si", 0.1223, 0.125, 0.323], ["Ge", 0.3778, 0.375, 0.323], ["Si", 0.1223, 0.625, 0.323], ["Ge", 0.3778, 0.875, 0.323], ["Si", 0.6223, 0.125, 0.323], ["Ge", 0.8778, 0.375, 0.323], ["Si", 0.6223, 0.625, 0.323], ["Ge", 0.8778, 0.875, 0.323], ["Si", 0.0027, 0.0, 0.2769], ["Ge", 0.2472, 0.25, 0.2769], ["Si", 0.0027, 0.5, 0.2769], ["Ge", 0.2472, 0.75, 0.2769], ["Si", 0.5027, 0.0, 0.2769], ["Ge", 0.7472, 0.25, 0.2769], ["Si", 0.5027, 0.5, 0.2769], ["Ge", 0.7472, 0.75, 0.2769], ["Si", 0.1223, 0.375, 0.2307], ["Ge", 0.3778, 0.125, 0.2307], ["Si", 0.1223, 0.875, 0.2307], ["Ge", 0.3778, 0.625, 0.2307], ["Si", 0.6223, 0.375, 0.2307], ["Ge", 0.8778, 0.125, 0.2307], ["Si", 0.6223, 0.875, 0.2307], ["Ge", 0.8778, 0.625, 0.2307], ["Si", 0.0027, 0.25, 0.1846], ["Ge", 0.2472, 0.0, 0.1846], ["Si", 0.0027, 0.75, 0.1846], ["Ge", 0.2472, 0.5, 0.1846], ["Si", 0.5027, 0.25, 0.1846], ["Ge", 0.7472, 0.0, 0.1846], ["Si", 0.5027, 0.75, 0.1846], ["Ge", 0.7472, 0.5, 0.1846], ["Si", 0.1223, 0.125, 0.1384], ["Ge", 0.3778, 0.375, 0.1384], ["Si", 0.1223, 0.625, 0.1384], ["Ge", 0.3778, 0.875, 0.1384], ["Si", 0.6223, 0.125, 0.1384], ["Ge", 0.8778, 0.375, 0.1384], ["Si", 0.6223, 0.625, 0.1384], ["Ge", 0.8778, 0.875, 0.1384], ["Si", 0.9981, 0.0006, 0.0917], ["Ge", 0.2618, 0.2405, 0.0894], ["Si", 0.0018, 0.5022, 0.0927], ["Ge", 0.2356, 0.7566, 0.0913], ["Si", 0.5128, 0.9994, 0.0891], ["Ge", 0.7431, 0.25, 0.0942], ["Si", 0.4974, 0.505, 0.0908], ["Ge", 0.7467, 0.7456, 0.0922], ["Si", 0.1109, 0.356, 0.0528], ["Ge", 0.4507, 0.1594, 0.033], ["Si", 0.1062, 0.8761, 0.0416], ["Ge", 0.3573, 0.6267, 0.0455], ["Si", 0.5925, 0.3482, 0.0493], ["Ge", 0.8542, 0.1092, 0.0479], ["Si", 0.5929, 0.838, 0.0479], ["Ge", 0.8743, 0.6184, 0.0424], ["Si", 0.9734, 0.2473, 0.0093], ["Ge", 0.2404, 0.0201, 0.9932], ["Si", 0.9583, 0.7779, 0.9941], ["Ge", 0.2208, 0.4811, 0.0045], ["Si", 0.5547, 0.1398, 0.9542], ["Ge", 0.728, 0.9577, 0.0069], ["Si", 0.4004, 0.7242, 0.9776], ["Ge", 0.7501, 0.4528, 0.0073], ["O", 0.3086, 0.8979, 0.7685], ["Zr", 0.6384, 0.6876, 0.5658], ["Zr", 0.5648, 0.6868, 0.7109], ["O", 0.5809, 0.5939, 0.5101], ["Zr", 0.8704, 0.922, 0.558], ["Zr", 0.0189, 0.5408, 0.9151], ["O", 0.8165, 0.2325, 0.5107], ["N", 0.0915, 0.224, 0.6542], ["O", 0.4538, 0.8338, 0.6812], ["Nb", 0.8112, 0.3048, 0.9169], ["Zr", 0.0333, 0.1259, 0.9084], ["O", 0.5129, 0.0575, 0.6502], ["O", 0.9903, 0.9459, 0.9029], ["O", 0.6172, 0.117, 0.4778], ["N", 0.2822, 0.6215, 0.793], ["N", 0.648, 0.0168, 0.953], ["O", 0.7575, 0.0507, 0.6824], ["O", 0.9868, 0.0891, 0.5788], ["O", 0.7925, 0.0075, 0.764], ["Zr", 0.8083, 0.941, 0.9126], ["Zr", 0.1298, 0.0577, 0.6267], ["O", 0.4315, 0.7306, 0.8777], ["Zr", 0.2644, 0.0054, 0.5188], ["Zr", 0.4692, 0.2465, 0.6605], ["O", 0.6123, 0.2675, 0.9362], ["O", 0.0018, 0.8015, 0.579], ["N", 0.2721, 0.0165, 0.584], ["O", 0.5233, 0.9204, 0.8401], ["Zr", 0.4926, 0.3038, 0.8775], ["O", 0.7438, 0.7966, 0.5225], ["Zr", 0.6628, 0.9086, 0.7947], ["O", 0.3462, 0.3643, 0.6831], ["O", 0.1132, 0.1505, 0.7557], ["O", 0.0842, 0.5103, 0.9729], ["Zr", 0.6563, 0.6198, 0.9099], ["O", 0.1799, 0.6984, 0.7196], ["Zr", 0.8715, 0.6016, 0.7271], ["O", 0.5625, 0.2649, 0.719], ["O", 0.2621, 0.7511, 0.6051], ["O", 0.7346, 0.4876, 0.9488], ["Zr", 0.9631, 0.2723, 0.5437], ["O", 0.5695, 0.3965, 0.6409], ["O", 0.7621, 0.5751, 0.5951], ["O", 0.0358, 0.5719, 0.5919], ["Nb", 0.2193, 0.4727, 0.8276], ["O", 0.2947, 0.3804, 0.7657], ["O", 0.6879, 0.8383, 0.6831], ["Zr", 0.1298, 0.7479, 0.7935], ["O", 0.3189, 0.4452, 0.9587], ["O", 0.543, 0.865, 0.5919], ["N", 0.9449, 0.7507, 0.6844], ["O", 0.5099, 0.6307, 0.6057], ["O", 0.7422, 0.3681, 0.8625], ["O", 0.2755, 0.705, 0.9472], ["O", 0.772, 0.8096, 0.6037], ["Zr", 0.7212, 0.1747, 0.7351], ["Zr", 0.3966, 0.5068, 0.6264], ["O", 0.4996, 0.633, 0.953], ["O", 0.6613, 0.8045, 0.9155], ["Zr", 0.8947, 0.3654, 0.82], ["O", 0.9796, 0.4234, 0.5044], ["O", 0.5276, 0.8086, 0.7632], ["O", 0.8861, 0.3236, 0.6019], ["Nb", 0.6511, 0.9508, 0.6313], ["N", 0.8096, 0.5096, 0.7886], ["Zr", 0.8738, 0.1502, 0.6405], ["O", 0.9187, 0.5141, 0.6648], ["N", 0.7924, 0.278, 0.6812], ["O", 0.8553, 0.6135, 0.8883], ["Zr", 0.1643, 0.6706, 0.5604], ["O", 0.2893, 0.5356, 0.5641], ["O", 0.021, 0.729, 0.9467], ["O", 0.3895, 0.3227, 0.5987], ["O", 0.9861, 0.6509, 0.7771], ["Zr", 0.5143, 0.9099, 0.9093], ["O", 0.9806, 0.9865, 0.6654], ["Zr", 0.1848, 0.256, 0.7125], ["N", 0.9049, 0.9246, 0.4885], ["Zr", 0.4315, 0.2522, 0.7698], ["Zr", 0.3992, 0.7773, 0.8157], ["O", 0.4694, 0.1067, 0.9097], ["Zr", 0.2984, 0.3546, 0.5449], ["Zr", 0.2675, 0.5301, 0.7204], ["O", 0.1266, 0.3372, 0.5719], ["O", 0.3432, 0.1272, 0.8024], ["Zr", 0.4196, 0.9698, 0.7235], ["N", 0.0649, 0.8985, 0.755], ["O", 0.1219, 0.6151, 0.4872], ["O", 0.4309, 0.8642, 0.966], ["O", 0.4136, 0.4178, 0.4976], ["N", 0.8495, 0.875, 0.9761], ["N", 0.1717, 0.5783, 0.8783], ["N", 0.1067, 0.0925, 0.483], ["Zr", 0.8448, 0.9021, 0.7117], ["O", 0.4308, 0.9688, 0.4975], ["O", 0.0199, 0.7636, 0.8495], ["Zr", 0.0716, 0.4221, 0.637], ["O", 0.4191, 0.5923, 0.6889], ["O", 0.83, 0.2445, 0.7804], ["O", 0.6659, 0.6536, 0.8421], ["O", 0.2319, 0.8524, 0.8432], ["O", 0.5637, 0.0497, 0.7561], ["O", 0.0576, 0.187, 0.971], ["Zr", 0.8541, 0.6987, 0.828], ["Zr", 0.905, 0.6809, 0.6201], ["N", 0.55, 0.31, 0.8153], ["N", 0.7561, 0.0446, 0.5969], ["O", 0.353, 0.149, 0.7103], ["O", 0.0708, 0.4047, 0.8102], ["N", 0.8433, 0.1359, 0.9093], ["O", 0.2212, 0.8144, 0.5129], ["N", 0.332, 0.3921, 0.8638], ["O", 0.1969, 0.978, 0.9347], ["O", 0.8619, 0.331, 0.9854], ["O", 0.5369, 0.4885, 0.8839], ["O", 0.2193, 0.5257, 0.6479], ["O", 0.1109, 0.4241, 0.7089], ["Nb", 0.1073, 0.8427, 0.6989], ["O", 0.7778, 0.7637, 0.76], ["Zr", 0.6319, 0.4904, 0.8117], ["Zr", 0.3558, 0.5552, 0.9092], ["Zr", 0.1863, 0.0418, 0.7993], ["O", 0.2929, 0.199, 0.5094], ["O", 0.7855, 0.8737, 0.8449], ["O", 0.7098, 0.5771, 0.6919], ["Zr", 0.748, 0.4281, 0.6458], ["Zr", 0.3654, 0.8837, 0.6214], ["O", 0.5469, 0.5724, 0.7638], ["Zr", 0.1362, 0.8234, 0.9044], ["N", 0.965, 0.3531, 0.8962], ["N", 0.2323, 0.9455, 0.671], ["O", 0.1149, 0.1207, 0.8506]]}, "definitions": "The barrier for holes is the channel's valence edge less the insulator's, and that for electrons is the insulator's conduction edge less the channel's. By our own rule, the glass's valence edge passes over one filled level for every 20 anions, which in oxides usually puts it 0.2 to 0.7 eV under the highest, and with nitrogen can put it further. Its conduction edge passes over up to as many empty levels that are spread over fewer than ten atoms.", "run_times": ["r²SCAN and HSE06 on the channel's crystal in our DFT code (8 atoms): 40 s on 16 vCPUs (AMD EPYC).", "melt, quench and vibrations of the glass with PET-MAD, 6 runs (106 atoms): 1,723 to 1,831 s each on 4 vCPUs (Intel Xeon).", "r²SCAN relaxation of the glass in our DFT code, 6 runs (106 atoms): 242 to 762 s each on 16 vCPUs (AMD EPYC, Intel Xeon).", "levels of the glass in our DFT code, once with HSE06 and twice with dielectric-dependent PBE0, 6 runs (106 atoms): 214 to 506 s each on 16 vCPUs (AMD EPYC, Intel Xeon).", "melt and quench of the insulator on the channel with PET-MAD, 10 runs (220 atoms): 772 to 1,975 s each on 16 vCPUs (AMD EPYC, Intel Xeon).", "r²SCAN relaxation of the stack in our DFT code, 10 runs (220 atoms): 155 to 666 s each on 16 vCPUs (AMD EPYC, Intel Xeon)."]}